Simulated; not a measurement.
{"property": "binding of a point defect to a dislocation", "host": "SiC", "host_structure": "4H", "dislocation": "basal 30° Shockley partial", "burgers_vector": "1/3⟨1-100⟩, 1.78 Å long", "line": "⟨11-20⟩", "glide_plane": "(0001)", "core": "C core", "form": "glide set, with its core atoms paired along the line", "defect": "interstitial C", "series": ["Interstitials at the basal 30° Shockley partial (C core) in 4H-SiC, by defect", "Interstitial C at the dislocations of 4H-SiC, by dislocation"], "definition": "The defect's energy in the perfect crystal less that at its best place found at the core, each over the same cell without it, so that a positive value means attraction. The defect is defined by the atoms added and removed, and may take any shape. The main value has the Fermi level at the middle of each method's own gap, and on each side the charge that HSE06 makes stable there, among those found. The cores' own bands keep their filling.", "cell": "A periodic cell of 896 atoms, 12.3 Å long along the line, has two straight dislocations of opposite sign, joined by a ribbon of single Shockley stacking fault. Each lies 17 Å from the nearest other, and the cell was strained to cancel its mean stress, except along the line. The two cores are chemically unlike. One dislocation takes the defect.", "method": "Plane-wave PAW DFT in our DFT code, at 0 K, with no vibrations or spin–orbit coupling. Every run has a cutoff of 330 eV (the middle of its fade, and below the program's default for many elements) and Gaussian smearing of 0.01 eV. r²SCAN relaxed the structures, at its own lattice. The values in HSE06 and a dielectric-dependent r²SCAN hybrid (15.1% exact exchange, which is 1/ε∞ in r²SCAN) are single points on those. Each supercell's energy follows our DFT code's search for lower electronic states, magnetic ones included. The reference is a perfect supercell of 896 atoms with the same length along the line. Forces are under 0.02 eV/Å, at the k-point (¼, ¼, ¼). Charged cells have Kumagai and Oba's correction, with r²SCAN's static permittivity (a mean of 10.0), and the two cells are aligned by the potential at the atoms farthest from the cores. A charge counts only where our own test finds its carriers bound to the defect, and not spread through the cell or along a core. A carrier that only a hybrid's own relaxation would trap is missed.", "search": "At the core the learned potential PET-MAD made 96 relaxations, from unlike hollows and other places and from random leaps. At each charge of the main search another learned potential relaxed 76 starts. In 296 more in all, the interstitial had changed places with a near atom. DFT relaxed 35 structures: the lowest of those, and at other charges its own lowest and some with a bond opened. The perfect crystal was searched likewise, with 18 in DFT.", "known_errors": "This kind of calculation missed its small check against measurements. In Si, r²SCAN binds neutral O 44% and neutral B 90% more strongly than measured, and neutral Au 53% more weakly, though measurements average over sites. A weaker check of sites, mostly against images of nitride alloys, passed with 9 of 10: in eight cases in GaN, AlN and diamond (four from one experiment) r²SCAN puts the solute on the observed side of the core, as its size alone would, and in GaN it picks the dislocation that gathers more Al, but not the one that gathers more Mg. Binding energies in other hosts, and the charge levels, are unchecked. In 15 repeats, a cell with 1.8 times the atoms changed r²SCAN's binding by 0.025 eV (3%) on average, and by up to 0.08 eV (20%) for a charged dopant in GaAs. In 5, a longer line changed it by 0.016 eV (1%) on average. In 29 random cases, two searches from different seeds, one twice as wide and neither with exchanges of atoms, gave main values within 0.05 eV in 25. For a vacancy and an interstitial in SiC they differed by 0.6 and 0.7 eV (19 and 66%). In 6 cases the energy at some charge differed by over 0.1 eV, so the other charges and the levels are less sure. On 67 bindings in 14 semiconductors, r²SCAN in VASP differed by 0.024 eV (2%) on average, and at most by 0.18 eV (43%), for Cu in InP. That leaves out five in which VASP ended in another spin state, and those in which it gave no value. In 58 tests of r²SCAN, PBEsol and RPBE on small cells, these settings gave forces within 0.5% of those at 600 eV with the default cores.", "doubts": ["Some of these results are doubtful; see the notes after them."], "charge": {"at_the_core": 0, "in_the_perfect_crystal": 0}, "binding_energy_eV": {"r²SCAN": 4.77, "HSE06": 4.82, "dielectric-dependent r²SCAN hybrid": 4.8}, "agreement": "All find attraction. They span 0.05 eV, or 1% of their mean size.", "by_charge": {"+2": {"r²SCAN at the core": "a central C with 2 C at 1.31 Å, 0.0 μB", "r²SCAN in the perfect crystal": "2 C at 0.57–0.70 Å from the defect's middle, 0.0 μB", "binding_eV": {"r²SCAN": 4.01, "HSE06": 4.1}}, "+1": {"r²SCAN at the core": "1 Si + 3 C at 0.72–2.05 Å from the defect's middle, 1.0 μB", "r²SCAN in the perfect crystal": "2 C + 2 Si at 0.45–2.03 Å from the defect's middle, 1.0 μB", "binding_eV": {"r²SCAN": 4.57, "HSE06": 4.58}}, "0": {"r²SCAN at the core": "1 Si + 3 C at 0.74–2.05 Å from the defect's middle, 0.0 μB", "r²SCAN in the perfect crystal": "2 C + 2 Si at 0.59–2.06 Å from the defect's middle, 2.0 μB", "binding_eV": {"r²SCAN": 4.77, "HSE06": 4.82}}, "−1": {"r²SCAN at the core": "2 Si + 2 C at 0.98–2.11 Å from the defect's middle, 1.0 μB, but not stable while the clean core is neutral, so the core itself may hold these carriers", "r²SCAN in the perfect crystal": "a central C with 1 C + 3 Si at 1.43–2.05 Å, 1.0 μB"}, "−2": {"r²SCAN at the core": "a central C with 2 C + 1 Si at 1.56–1.77 Å, 0.0 μB, but not stable while the clean core is neutral, so the core itself may hold these carriers", "r²SCAN in the perfect crystal": "a central C with 1 C + 3 Si at 1.46–1.97 Å, 0.0 μB"}}, "charge_levels": {"about": "Transitions between the charges that count, in eV above the perfect crystal's valence edge, so with no shallow, hydrogen-like ones. HSE06 has only the charges that r²SCAN makes stable in or near its gap, at the core or in the crystal. The core's are given only within the window in which the clean core stays neutral, as judged by the clean array's bands and by opening a bond to trap two carriers. Here it's narrowed by a deeper trap, which separate runs found by relaxing a guest's charged form without the guest.", "r²SCAN": {"crystal's_gap": 2.61, "in_the_perfect_crystal": {"+2/+1": 0.63, "+1/0": 1.13, "0/−1": 2.22, "−1/−2": 2.32}, "window": [0.44, 1.7], "at_the_core": {"+1/0": 0.93}, "binding_eV_with_the_Fermi_level_at_the_window's_ends": [4.38, 4.77]}, "HSE06": {"crystal's_gap": 3.14, "in_the_perfect_crystal": {"+2/+1": 0.99, "+1/0": 1.52, "0/−1": 2.58, "−1/−2": 2.69}, "window": [0.46, 2.39], "at_the_core": {"+2/+1": 0.51, "+1/0": 1.28}, "binding_eV_with_the_Fermi_level_at_the_window's_ends": [4.1, 4.82]}}, "by_place": {"about": "r²SCAN's binding at each unlike place that it relaxed, with the charge 0 there and in the perfect crystal.", "columns": ["x from the core's middle (Å)", "y", "the clean site's volume (% over the crystal's)", "nearest atoms", "binding (eV)"], "rows": [[-0.7, -0.2, 1.8, "1 Si + 3 C at 0.74–2.05 Å from the defect's middle, with 0 μB, for 2 in the crystal", 4.77], [-0.8, -0.1, 1.8, "1 Si + 2 C at 0.69–1.98 Å from the defect's middle, with 0 μB, for 2 in the crystal", 4.54], [-1.0, -0.3, 3.3, "3 C + 1 Si at 0.69–1.89 Å from the defect's middle, with 0 μB, for 2 in the crystal", 3.95], [-0.9, -0.4, 1.3, "3 C + 1 Si at 0.49–1.99 Å from the defect's middle, with 0 μB, for 2 in the crystal", 3.93], [-0.2, 0.0, 2.1, "a central C with 2 C + 1 Si at 1.42–1.98 Å, with 0 μB, for 2 in the crystal", 3.61], [-0.4, -0.9, -2.6, "a central C with 2 C + 1 Si at 1.44–2.11 Å, with 0 μB, for 2 in the crystal", 3.36]]}, "structures_in_r²SCAN": {"about": "Of the main states. Atoms are given in Å from the middle of the defect, with z along the line, and at the core y normal to (0001). The crystal's nearest neighbours are 1.89 Å apart. An interstitial's clean site is the six nearest atoms of the clean cell.", "clean_core": {"period_ang": 6.16, "in_6.16_ang_of_line": {"rings_of_3_4_5_or_7_atoms": {"5": 3}, "atoms_without_their_four_usual_neighbours": {"C bonded to 1 C and 3 Si": 2}}, "shortest_and_longest_bonds_ang": {"Si–C": [1.81, 1.98], "C–C": [1.74, 1.74]}, "least_and_greatest_bond_angle_deg": [89, 128]}, "at_the_core": {"ang_from_the_core's_middle": 0.7, "side": "level with its middle", "clean_site's_Voronoi_volume_percent_over_the_crystal's": 1.8, "electron's_potential_energy_at_the_clean_site_over_the_far_atoms'_eV": -0.24, "nearest_atoms": "1 Si + 3 C at 0.74–2.05 Å from the defect's middle", "host_atoms_that_moved_over_0.3_bonds": 3, "moment_added_to_the_cell_muB": 0.0, "atoms": ["Si -0.53 0.46 -0.25", "C 0.59 -0.21 1.21", "C -0.45 -0.18 -1.95", "C -1.95 -0.20 0.61", "Si -0.90 0.43 2.18", "C -0.60 2.31 -0.65", "Si 2.29 0.47 1.25", "Si 0.68 -2.07 1.56", "C 0.77 -0.27 -2.59", "Si 0.70 -2.28 -1.53", "Si -1.93 -2.06 0.33", "Si 2.41 0.43 -1.92", "Si 0.31 2.98 0.89", "C 1.58 -2.72 0.02", "C 3.19 -0.18 -0.28", "C -1.07 -2.75 -1.29", "C -1.72 -0.30 -2.74", "C 2.13 2.36 1.05", "C -0.69 2.32 2.34"]}, "in_the_perfect_crystal": {"nearest_atoms": "2 C + 2 Si at 0.59–2.06 Å from the defect's middle", "host_atoms_that_moved_over_0.3_bonds": 1, "moment_added_to_the_cell_muB": 2.0, "relaxation_volume_from_the_cell's_pressure_ang3": 13.3, "atoms": ["C -0.50 0.31 0.00", "C 0.66 -0.41 0.00", "Si -0.98 0.72 -1.66", "Si -0.97 0.72 1.66", "Si 0.23 -2.14 0.00", "Si 2.14 0.57 0.00", "C 0.09 -0.01 -3.05", "C 0.09 -0.01 3.05", "C 1.88 2.45 0.00", "C -0.77 -2.57 1.53", "C -0.77 -2.57 -1.53", "C -2.68 -0.02 1.59", "C -2.68 -0.02 -1.59", "C -0.83 2.57 -1.58", "C -0.83 2.57 1.58", "C 2.89 -0.05 1.58", "C 2.89 -0.05 -1.58", "C 2.01 -2.69 0.00"]}}, "notes_on_the_results": {"doubts": ["Atoms over two bonds from the defect moved by up to 0.6 Å, so the core has shifted or been rebuilt, and the value holds for one defect in each 12 Å of line."]}, "run_times": ["r²SCAN relaxation of the host alone in the dipole's cell, with a search for lower electronic states, in our DFT code (896 atoms): 552 s on 32 vCPUs (AMD EPYC).", "a search of a defect's sites and shapes, with the learned potential PET-MAD, 2 runs (896 atoms): 551 to 873 s each on 16 vCPUs (AMD EPYC).", "r²SCAN relaxation of the defect in the dipole's cell, with a search for lower electronic states, in our DFT code, 35 runs (897 atoms): 704 to 4,783 s each on 32 vCPUs (AMD EPYC, Intel Xeon).", "relaxations with a learned potential, and not DFT, 20 runs (897 atoms): 20 to 48 s each on one shared H100.", "HSE06 single point of the defect in the dipole's cell, with a search for lower electronic states, in our DFT code, 5 runs (897 atoms): 58 to 62 s each on one H200.", "HSE06 single point of the host alone in the dipole's cell, with a search for lower electronic states, in our DFT code (896 atoms): 57 s on one H200.", "r²SCAN relaxation of carriers that the clean core traps, in the dipole's cell, with a search for lower electronic states, in our DFT code, 2 runs (896 atoms): 652 to 792 s each on 32 vCPUs (AMD EPYC).", "HSE06 single point of carriers that the clean core traps, in the dipole's cell, with a search for lower electronic states, in our DFT code (896 atoms): 57 s on one H200.", "dielectric-dependent r²SCAN hybrid single point of the defect in the dipole's cell, with a search for lower electronic states, in our DFT code (897 atoms): 94 s on one H100.", "dielectric-dependent r²SCAN hybrid single point of the host alone in the dipole's cell, with a search for lower electronic states, in our DFT code (896 atoms): 78 s on one H200.", "r²SCAN relaxation of the host alone in the perfect supercell, with a search for lower electronic states, in our DFT code (896 atoms): 455 s on 32 vCPUs (AMD EPYC).", "r²SCAN relaxation of the defect in the perfect supercell, with a search for lower electronic states, in our DFT code, 18 runs (897 atoms): 857 to 7,395 s each on 32 vCPUs (AMD EPYC, Intel Xeon).", "HSE06 single point of the defect in the perfect supercell, with a search for lower electronic states, in our DFT code, 2 runs (897 atoms): 63 to 67 s each on one H100.", "HSE06 single point of the host alone in the perfect supercell, with a search for lower electronic states, in our DFT code (896 atoms): 61 s on one H200.", "HSE06 single point of the defect in the perfect supercell, with a search for lower electronic states, in our DFT code, 3 runs (897 atoms): 58 to 68 s each on one H200.", "dielectric-dependent r²SCAN hybrid single point of the defect in the perfect supercell, with a search for lower electronic states, in our DFT code (897 atoms): 77 s on one H200.", "dielectric-dependent r²SCAN hybrid single point of the host alone in the perfect supercell, with a search for lower electronic states, in our DFT code (896 atoms): 88 s on one H100."]}